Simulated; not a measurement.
{"formula": "RbNdSe2", "space_group": "R-3m", "property": "Seebeck coefficient against doping and temperature", "of": {"carriers": "holes"}, "method": {"name": "Boltzmann equation at a constant relaxation time, on r²SCAN's bands with spin–orbit coupling and without rVV10", "program": "VASP 6.6.1 and BoltzTraP2 26.3.1", "known_error": "In our only tests with gaps over 1 eV in r²SCAN, on three oxides and TiCoSb, whose gaps reach 2.2 eV, it fell short of all 14 measured coefficients, typically by a third."}, "notes": ["The bands are VASP's, with its own PAW files, since our DFT code can't give spin–orbit coupling with the PAW files that we made to hold 4f in the core. So their gap without the coupling can differ from the ground state's.", "BoltzTraP2 interpolated the bands from 247 k-points that symmetry leaves distinct, and misses further points near the edges by about 1 meV.", "Each mass is that of one parabolic band with as many holes and the same conductivity or Seebeck coefficient.", "The values without an axis are for grains of all orientations side by side.", "While one sign of carrier conducts, the coefficient depends on how the relaxation time changes with energy, and not on its length. The second set of values has scattering in proportion to the density of states, which in doped crystals missed measurements by more, nearly always falling short, and sometimes had the wrong sign.", "Doping only moves the Fermi level in the static crystal's bands, which is crude at 10²¹ per cm³. Phonon drag and polarons are left out, and whether the crystal can be so doped or so heated isn't calculated.", "The remaining notes are on the crystal's structure and ground state.", "Nd is calculated as trivalent, with its 4f electrons held in the core, so their moment and levels are left out. Its PAW file is pslibrary's, regenerated with an added f projector that was set by agreement with VASP.", "The gap in r²SCAN+rVV10 is usually too narrow, but the 4f levels that are left out, above all Pr's and Tb's, can really lie inside a wide gap, and make the real one narrower still."], "caution": "Some of these results are doubtful; see the notes after them.", "structure": {"cell": {"a": 4.335, "c": 23.738}, "sites": [["Rb", "3a", 0, 0, 0], ["Nd", "3b", 0, 0, 0.5], ["Se", "6c", 0, 0, 0.2346]], "relaxed_in": "r²SCAN+rVV10", "starting_structure": "a measured one from the Crystallography Open Database"}, "values": {"net_doping_per_cm3": [1e+18, 1e+19, 1e+20, 1e+21], "seebeck_coefficient_microvolt_per_K": {"300 K": [453, 262, 111, 39], "600 K": [574, 378, 199, 85], "900 K": [656, 459, 270, 130]}, "seebeck_coefficient_with_scattering_by_density_of_states_microvolt_per_K": {"300 K": [376, 187, 43, -13], "600 K": [483, 287, 109, -2], "900 K": [553, 356, 167, 24]}, "seebeck_coefficient_by_axis_microvolt_per_K": {"a": {"300 K": [454, 262, 112, 35], "600 K": [572, 376, 197, 80], "900 K": [653, 456, 267, 127]}, "c": {"300 K": [444, 253, 102, 72], "600 K": [589, 394, 225, 120], "900 K": [690, 493, 307, 155]}}, "conductivity_over_relaxation_time_1e18_per_ohm_m_s": {"300 K": [0.043, 0.41, 3.3, 18], "600 K": [0.031, 0.3, 2.7, 16], "900 K": [0.023, 0.22, 2.1, 15]}, "conductivity_over_relaxation_time_by_axis_1e18_per_ohm_m_s": {"a": {"300 K": [0.059, 0.57, 4.7, 24], "600 K": [0.042, 0.42, 3.7, 22], "900 K": [0.031, 0.31, 2.9, 19]}, "c": {"300 K": [0.0096, 0.092, 0.68, 5.7], "600 K": [0.0068, 0.067, 0.6, 5.3], "900 K": [0.0057, 0.056, 0.54, 4.8]}}, "fermi_level_below_the_valence_band_top_eV": {"300 K": [-0.07, -0.01, 0.08, 0.27], "600 K": [-0.21, -0.09, 0.04, 0.25], "900 K": [-0.39, -0.21, -0.03, 0.21]}, "conductivity_mass_in_electron_masses": {"300 K": [0.66, 0.68, 0.85, 1.6], "600 K": [0.92, 0.93, 1.0, 1.7], "900 K": [1.3, 1.3, 1.3, 1.9]}, "seebeck_mass_in_electron_masses": {"300 K": [0.73, 0.75, 0.88, 1.3], "600 K": [0.93, 0.94, 1.0, 1.5], "900 K": [1.2, 1.2, 1.2, 1.7]}, "highest_power_factor_over_relaxation_time_1e10_W_per_m_K2_s": {"300 K": 4.1, "600 K": 12, "900 K": 24}, "doping_at_that_power_factor_per_cm3": {"300 K": 9e+19, "600 K": 3e+20, "900 K": 1e+21}, "seebeck_coefficient_at_that_power_factor_microvolt_per_K": {"300 K": 119, "600 K": 127, "900 K": 130}, "gap_of_these_bands_eV": 2.07}, "ground_state": {"method": "r²SCAN+rVV10", "program": "our DFT code", "energy_above_hull_meV_per_atom": 0, "magnetic_order_without_4f_moments": "none"}, "notes_on_the_results": {"notes": ["The bands have a gap of 2.07 eV, against a gap of 2.22 eV without spin–orbit coupling. The 4f electrons of Nd are held in the core. That leaves out their moments, which would scatter the carriers, and their levels, which may lie in the gap and trap them.", "Within 0.3 eV of their top, the valence bands have maxima at Γ (one valley) and at Γ (one valley, 0.15 eV lower).", "The highest power factor is sought among the dopings of 10¹⁷ to 10²¹ per cm³ that give the coefficient the carriers' own sign, and leave the Fermi level within 0.5 eV of the gap. At 900 K it is still rising at one of those limits."]}, "run_times": {"this_property": ["VASP, r²SCAN single point, 2 runs (4 atoms): 18 s (49 k-points, light settings) and 40 s (196 k-points) on 4 vCPUs (AMD EPYC).", "VASP, r²SCAN single point with band energies (4 atoms, 81 k-points, bands at 59 k-points): 62 s on 4 vCPUs (AMD EPYC).", "VASP, r²SCAN+SOC single point with band energies, 3 runs (4 atoms, 81 k-points): from 6.3 min (bands at 42 k-points) to 18 min (bands at 146 k-points) on 4 vCPUs (AMD EPYC), summing to 40 min.", "BoltzTraP2, band interpolation and Boltzmann transport (4 atoms, 5 bands, 247 irreducible k-points): 5 s on 4 vCPUs (AMD EPYC).", "BoltzTraP2, band interpolation and search for valleys (4 atoms, 5 bands, 247 irreducible k-points): 4 s on 4 vCPUs (AMD EPYC).", "Together these used 2.8 vCPU-hours."]}}